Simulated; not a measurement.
{"formula": "Y3CBi", "space_group": "P4/mbm", "property": "plasma frequency and Fermi velocity", "method": {"name": "r²SCAN", "program": "The DFT code and BoltzTraP2 26.3.1", "known_error": "In our tests on 28 metals, its plasma frequencies missed the measured ones by 13% in the median and were mostly too high, most of all in the magnets Fe and FeSn, at 1.7 and 2.6 times the measured."}, "notes": ["BoltzTraP2 interpolated the bands from 231 irreducible k-points. The sums over the Fermi surface are at 300 K, without spin–orbit coupling. The plasma frequency is Drude's, unscreened. All electrons are taken to have one mean free path λ, which isn't calculated. Correlations that make electrons heavier are left out."], "structure": {"cell": {"a": 6.936, "c": 4.938}, "sites": [["Y", "2a", 0, 0, 0], ["Y", "4h", 0.2255, 0.7255, 0.5], ["C", "2b", 0, 0, 0.5], ["Bi", "2d", 0, 0.5, 0]], "relaxed_in": "r²SCAN", "starting_structure": "a calculated one from the Alexandria database"}, "values": {"plasma_frequency_eV": 3.73, "rms_fermi_velocity_1e5_m_per_s": 4.64, "resistivity_times_mean_free_path_1e-16_ohm_m2": 17.4, "lowest_plasma_frequency_eV": 3.5, "highest_plasma_frequency_eV": 4.17, "resistivity_times_mean_free_path_along_best_axis_1e-16_ohm_m2": 13.3, "resistivity_times_mean_free_path_along_worst_axis_1e-16_ohm_m2": 20.6}, "ground_state": {"method": "r²SCAN", "program": "dft", "energy_above_hull_meV_per_atom": 19, "magnetic_order": "none"}, "notes_on_the_results": {"notes": ["The plasma frequency is 3.50 eV in the ab plane and 4.17 along c, with a root mean square of 3.73. On their own k-mesh, these sums have 0.59 states per eV and atom at the Fermi level.", "The resistivity times λ is 20.6 × 10⁻¹⁶ Ω m² in the ab plane and 13.3 along c, with a harmonic mean of 17.4.", "The remaining notes are on the crystal's structure and ground state.", "The crystal lies 19 meV per atom above another structure of this formula, one from OQMD in space group Cmmm."]}, "run_times": {"this_property": ["r²SCAN single point with band energies (10 atoms, 180 k-points, bands at 42 k-points): 37 s on 4 vCPUs (Intel Xeon).", "r²SCAN single point with band energies, 4 runs (10 atoms, 180 k-points): from 9 s (bands at 100 k-points) to 21 s (bands at 320 k-points) on 16 vCPUs (Intel Xeon), summing to 56 s.", "BoltzTraP2, band interpolation and Boltzmann transport, 3 runs (10 atoms, 6 bands): from 4 s (42 irreducible k-points) to 5 s (231 irreducible k-points) on 4 vCPUs (AMD EPYC), summing to 13 s.", "Together these used 18 vCPU-minutes."]}}